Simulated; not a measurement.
{"formula": "La2Fe2O7", "space_group": "Fd-3m", "property": "orbital make-up of the electronic states", "method": {"name": "r²SCAN+U (U = 2.5 eV on Fe), with Löwdin's projections of the states", "program": "our DFT code", "known_error": "In our tests on eleven compounds of Cr to Ni, VASP's U, which acts on other orbitals than our DFT code's, gave the d states 1 to 9 points more of the valence edge, in one made the lowest empty state another band's, and moved the d states' centre up by up to 0.4 eV and the anion's p down by up to 0.6 in the five where those were compared, while another choice of orbitals often changes a share by 10 to 60% of itself."}, "notes": ["Our DFT code projects the states on free atoms' orbitals, made orthogonal by Löwdin's method, and our own script averages over energy, so counts and shares are approximate.", "A shell's centre is the mean energy of the middle 80% of its filled states, over all its element's atoms, and its marks are the means around their 10% and 90% points. Its count includes its share of the bonds, so a formally empty shell has one too.", "What a shell has below the lowest energy that is counted, as in the 2s bands of N, O and F, is left out, so its count can be short.", "Energies are from the Fermi level, and states are counted down to −12 eV. A shell may have gaps between its marks, so its centre is a mean and needn't be a level. Weight in a distant band can pull a mark far out, and the centre too.", "The U lowers the filled states of the shell that it acts on and raises the empty ones, so these figures depend on its size.", "Densities of states are of both spins, and are converged to about 5%, except beside narrow peaks and in dips. Those at the Fermi level are averaged over about 0.1 eV, so beside a steep edge they take in its tail.", "The rest of the states lies in shells that aren't named, such as most elements' outer s, or in no orbital, as between the atoms. Most metals' empty p shells aren't projected on, so their neighbours' counts and shares take in part of that weight.", "The d shell of La is wide enough to take in part of the neighbours' states, so its weight in the filled states and at the Fermi level can be too high.", "The f shell of La is empty in the free atom, so its count is mixed in from other states, and its weight in the filled states and at the Fermi level depends much on the projection.", "The remaining notes are on the crystal's structure and ground state.", "r²SCAN+U can choose the wrong magnetic order, or give one to a crystal that really has none."], "caution": "The crystal's structure or ground state is in some doubt; see the notes after the results.", "values": {"filled_shells": {"La 5d": {"electrons_per_atom": 1.1, "centre_eV": -2.98, "lower_mark_eV": -4.5, "upper_mark_eV": -1.2}, "La 4f": {"electrons_per_atom": 0.2, "centre_eV": -2.04, "lower_mark_eV": -3.9, "upper_mark_eV": -0.9}, "Fe 3d": {"electrons_per_atom": 5.6, "centre_eV": -5.94, "lower_mark_eV": -7.1, "upper_mark_eV": -2.4}, "O 2p": {"electrons_per_atom": 4.8, "centre_eV": -2.44, "lower_mark_eV": -4.7, "upper_mark_eV": -0.9}}, "states_at_the_fermi_level_per_eV_per_atom": 0.18, "mean_states_per_eV_per_atom_in_ranges_from_the_fermi_level": {"−1.5 to 0 eV": 0.71, "−0.3 to 0 eV": 0.17, "0 to 0.3 eV": 0.11, "0 to 1.5 eV": 0.12}, "shares_at_the_fermi_level_percent": {"O 2p": 76, "Fe 3d": 17, "La 5d": 2, "La 4f": 1, "the rest": 4}, "states_at_the_fermi_level_per_eV_per_atom_of_its_element": {"La 5d": 0.016, "La 4f": 0.007, "Fe 3d": 0.17, "O 2p": 0.21}}, "structure": {"origin_choice": 2, "cell": {"a": 10.389}, "sites": [["La", "16c", 0, 0, 0], ["Fe", "16d", 0.5, 0.5, 0.5], ["O", "8a", 0.125, 0.125, 0.125], ["O", "48f", 0.4265, 0.125, 0.125]], "relaxed_in": "r²SCAN+U (U = 2.5 eV on Fe)", "starting_structure": "a guess, made by putting other elements into another crystal's structure, and relaxing or resizing it with learned potentials"}, "ground_state": {"method": "r²SCAN+U", "program": "our DFT code", "energy_above_hull_meV_per_atom": 135, "magnetic_order": "ferromagnetic"}, "notes_on_the_results": {"notes": ["Within 1.5 eV of the Fermi level the density of states, per eV and atom and averaged over about 0.1 eV, is highest (1.59) at −1.15 eV. It stays above half of that from −2.23 to −0.83 eV, which reaches beyond those 1.5 eV. Unaveraged, it is under 0.002, as in a gap or a very light band, from about +1.43 to +1.63 eV.", "The remaining notes are on the crystal's structure and ground state.", "The Fe ions lie on a symmetry axis and, by a rough count from the net moment, may have their d level partly filled, and no run started from a Jahn–Teller distortion that alternates from ion to ion. So r²SCAN+U could have missed a gap that needs such a distortion, or an order of the orbitals or charges.", "The electrons with a U may settle in several states, and this is the lowest that a search found in this cell.", "The crystal comes out as a metal with its U, which suits insulators: a U favours moments, and an order of charges or orbitals that would open a gap can be missed."]}, "run_times": {"this_property": ["Our DFT code, r²SCAN+U single point with density of states (22 atoms, 6×6×6 k-mesh, 11×11×11 k-mesh for the density of states, spin-polarised): 41 s on 16 vCPUs (AMD EPYC)."]}}